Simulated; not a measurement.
{"formula": "BaIn2O4", "space_group": "P2_1/m", "property": "refractive index and optical absorption", "method": {"name": "r²SCAN by independent particles, moved to HSE06's gap, without excitons, local fields, phonons or spin–orbit coupling", "program": "dft", "known_error": "In our tests on 54 crystals with direct gaps over 1.2 eV, it missed the refractive index measured below the gap by 3% on average, while Abbe numbers were about a quarter too high, and absorption near the edge was often only half the measured."}, "notes": ["The onsets share the error of HSE06's gap. In our tests on 31 oxides and halides of Zn, Cd, Ga, In, Ge, Sn or Sb, HSE06's gap was nearly always narrower than the measured one, by 0.55 eV on average.", "The remaining notes are on the crystal's structure and ground state.", "The gap in r²SCAN is typically 20 to 30% too narrow, by our tests."], "structure": {"cell": {"a": 6.379, "b": 4.353, "c": 8.088, "beta": 101.16}, "sites": [["Ba", "2e", 0.2315, 0.25, 0.4266], ["In", "2e", 0.3458, 0.25, 0.8684], ["In", "2e", 0.8443, 0.25, 0.8884], ["O", "2e", 0.0398, 0.25, 0.6947], ["O", "2e", 0.1454, 0.25, 0.0703], ["O", "2e", 0.5595, 0.25, 0.6896], ["O", "2e", 0.6376, 0.25, 0.0693]], "relaxed_in": "r²SCAN", "starting_structure": "a calculated one from the Open Quantum Materials Database"}, "values": {"refractive_index_at_long_wavelengths": 1.93, "electronic_permittivity": 3.72, "refractive_index_at_589_nm": 1.97, "refractive_index_at_589_nm_by_polarisation": {"along b": 1.95, "perpendicular to the ab plane": 1.97, "along a": 1.98}, "birefringence_at_long_wavelengths": 0.026, "birefringence_at_589_nm": 0.029, "abbe_number": 31, "onset_of_direct_absorption_at_1_per_μm_eV": 4.31, "onset_above_band_gap_eV": 0.61, "onset_of_direct_absorption_at_10_per_μm_eV": 4.69, "direct_absorption_at_589_nm_per_μm": 0, "efficiency_of_an_ideal_solar_cell_0.5_μm_thick_by_direct_absorption_percent": 0.0}, "ground_state": {"method": "r²SCAN", "program": "dft", "energy_above_hull_meV_per_atom": 0, "magnetic_order": "none"}, "notes_on_the_results": {"notes": ["Every transition is moved up by 0.91 eV, which makes the least direct gap 3.81 eV, as in HSE06. The band gap in HSE06 is 3.70 eV, and without phonons nothing is absorbed between the two.", "The transition across r²SCAN's least direct gap, at Γ, is weak: its Kane energy 2|p|²/m is 0.06 eV, as a mean over polarisations. The first transition at that point whose mean Kane energy is 1 eV or more lies 0.51 eV higher.", "Direct absorption that is under 1 per μm, but can still matter in a thick piece, begins at the least direct gap of 3.81 eV.", "Some polarisation reaches 1 per μm at 4.26 eV, and at 4.40 eV all of them do, a spread of 0.15 eV.", "Up to 11 eV, the mean ε₂, smoothed, has peaks of 3.0 at 7.1 eV and 4.4 at 8.6 eV."]}, "run_times": {"this_property": ["HSE06 single point with band energies (14 atoms, 50 k-points, bands at 1 k-point): 49 s on 16 vCPUs (AMD EPYC).", "r²SCAN single point with independent-particle optics, 2 runs (14 atoms, 80 k-points): 15 s (1 k-point for the optics, 34 empty bands) and 11 min (56 empty bands) on 4 vCPUs (AMD EPYC).", "Together these used 58 vCPU-minutes."]}}